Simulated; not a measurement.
{"material": "A free film of polar orthorhombic (Pca2₁) ZrO2 with (001) faces, 6 layers of cations thick, at its crystal's own lattice, with 1 × (F⁻ added on the polarisation's positive face and H⁺ added on its negative one) in the cell", "series": ["A free film of polar orthorhombic (Pca2₁) ZrO2 with (001) faces, 6 layers of cations thick, at its crystal's own lattice. What changes is what cancels the polarisation's bound charge.", "A free film of a compound in the phase polar orthorhombic (Pca2₁) with (001) faces, 6 layers of cations thick, at its crystal's own lattice, with 1 × (F⁻ added on the polarisation's positive face and H⁺ added on its negative one) in the cell. What changes is the compound."], "method": "Plane-wave PAW DFT in VASP 6.6.1, with static nuclei and a 600 eV cutoff, on a neutral periodic film of Zr12O24HF with 14 Å of vacuum and a dipole correction. It was cut from the crystal's r²SCAN+rVV10 structure (indexed on a cell of 5.273, 5.062 and 5.085 Å at 90.0°, 90.0° and 90.0°), with a face of 5.062 × 5.273 Å at 90.0°. Energies are on a 2×2 k-mesh that is shifted off Γ. Levels are on a 2×2 one with Γ, which can miss a band's edge, and so are HSE06's energies, as differences from r²SCAN+rVV10's. One-shot HSE06 is HSE06's energy and levels on r²SCAN+rVV10's orbitals, without self-consistency. There is no vibrational energy, substrate or electrode. The learned potential PET-MAD, with an electrostatic term of ours, relaxed 738 arrangements of a face on 1 cut of the crystal, with the inside held, and then 32 whole films. It also relaxed 1 start made from the forms that like films take at another thickness or strain, in a smaller cell or in a like compound. With steps from PET-MAD, r²SCAN+rVV10 relaxed 2 structures, and this is the lowest that keeps the phase. The others ended +0.02 eV from it. No larger cell was searched, and no other phase unless this film or a like one fell into it. Every atom was free, with no symmetry. The other functionals' values are single points on that structure and on its crystal's. By our own marks, a film keeps its phase if at most a twentieth of its middle layers' bonds break, as few are new, and as vectors they lie within 0.35 Å of the crystal's on average. A bond that moves by over 1.2 Å counts as broken.", "known_errors": ["We have no measured energy for this sort of ending.", "The crystals' ionisation energies in HSE06, one-shot or self-consistent, against 9 from photoemission on oxides and GaN: 7% off on average (our mark is 10%), and 3 are too large in size; the changes between them are 71% off (mark 50%), and 24 of 27 go the right way. This missed our marks.", "A search with twice the effort, from another seed, found a lower form, by over 0.02 J/m², in 3 of 34 films with an ending or moved ions that keep their phase. The largest gain was 0.09 J/m², or 8% of their mean surface energy.", "The records give the forms so found, but a film with no such start may have missed as much.", "With hydrogen on the faces, the levels depend on which of several nearly tied arrangements is lowest. In 33 of our first 94 watered films with several forms, those within 0.1 eV of each other differed by over 0.5 eV in the vacuum's step, and by up to 1.9 eV, or 30% of an ionisation energy.", "In PBEsol, Quantum ESPRESSO's energies for each area differ from VASP's by 1.1% on average, in 82 of our bare films.", "On average over the 319 of our bare ZrO2 films that had both, one-shot HSE06 differs from self-consistent HSE06 by 0.2% in the energy for each area, +0.05 eV (+0.6%) in the ionisation energy and +0.12 eV (+2.4%) in the gap."], "doubts": ["Some of these results are doubtful; see the notes after them."], "thickness_at_the_crystal's_density_nm": 1.53, "r²SCAN+rVV10_phase": "Of the 42 bonds that its middle has as cut, it has broken 0, and it has made 0 new. As vectors they lie 0.07 Å from the crystal's. The coordination there is 6.8. So it keeps its phase.", "energies": {"about": "The film's energy over that of its crystal and the gases, for the area of its two faces, so it's their mean. The cell takes up 1 HF, as free molecules at 0 K.", "surface_energy_J_per_m2": {"r²SCAN+rVV10": 1.321, "r²SCAN": 1.129, "PBEsol": 1.077, "LDA": 1.198, "one-shot HSE06": 1.076, "HSE06": 1.074, "spread_as_percent_of_the_main_value": 19}, "the_compound's_usual_phase": "monoclinic (P2₁/c)", "the_film's_energy_over_that_phase's_crystal_and_the_gases_meV_per_cation": {"r²SCAN+rVV10": 401.5, "r²SCAN": 363.5, "PBEsol": 351.3, "LDA": 372.8, "one-shot HSE06": 361.1, "HSE06": 360.8}, "its_own_crystal's_part_of_that_meV_per_cation": {"r²SCAN+rVV10": 34.8, "r²SCAN": 50.0, "PBEsol": 52.3, "LDA": 40.1, "one-shot HSE06": 62.4, "HSE06": 62.7}, "energy_of_the_change_from_the_bare_film_eV": {"for": "each pair of charges", "r²SCAN+rVV10": -1.337, "r²SCAN": -0.99, "PBEsol": -0.988, "LDA": -1.663, "one-shot HSE06": -0.668, "HSE06": -0.673, "methods_agree_on_the_sign": "yes"}}, "r²SCAN+rVV10_stress": {"about": "The film's stress beyond its crystal's, as the mean of its two faces. It's positive where a face would shrink, and x is along the cell's first axis.", "surface_stress_N_per_m": {"xx": 1.72, "yy": -0.7, "xy": 2.19}}, "r²SCAN+rVV10_polarisation": {"the_crystal's_bound_charge_by_formal_charges": "0.91 e on each face of the cell (55 μC/cm²), positive on the bottom", "opposite_charge_of_the_moved_ions_e": 1, "cations'_mean_shift_against_the_anions_along_x_y_and_the_normal_A": {"in_the_crystal": [0.0, 0.0, -0.289], "in_the_film's_middle": [0.002, -0.002, -0.322]}, "about_that_shift": "The film's is the crystal's, plus the mean change in each middle cation's offset from the centre of the 8 anions that are its nearest in the unstrained crystal.", "that_shift_in_the_middle_along_the_crystal's_as_percent_of_it": 111}, "levels_eV": {"the_top's_vacuum_over_the_bottom's": {"r²SCAN+rVV10": 0.24, "r²SCAN": 0.23, "PBEsol": 0.19, "LDA": 0.17, "HSE06": 0.19}, "about_the_edges": "Against the vacuum beside each face. The film's own edges are its last filled and first empty levels, wherever in the film they lie. The crystal's edges are those of the bulk, placed by the mean potential at the middle layers' cations, so they leave out surface states and confinement.", "the_film's_own_edges": {"r²SCAN+rVV10": {"top": {"ionisation_energy": 6.44, "electron_affinity": 2.92}, "bottom": {"ionisation_energy": 6.21, "electron_affinity": 2.7}, "gap": 3.52}, "one-shot HSE06": {"top": {"ionisation_energy": 7.22, "electron_affinity": 2.46}, "bottom": {"ionisation_energy": 7.0, "electron_affinity": 2.23}, "gap": 4.76}, "HSE06": {"top": {"ionisation_energy": 7.18, "electron_affinity": 2.47}, "bottom": {"ionisation_energy": 6.99, "electron_affinity": 2.28}, "gap": 4.71}}, "the_crystal's_edges": {"r²SCAN+rVV10": {"top": {"ionisation_energy": 6.82, "electron_affinity": 2.43}, "bottom": {"ionisation_energy": 6.59, "electron_affinity": 2.21}, "gap": 4.38}, "one-shot HSE06": {"top": {"ionisation_energy": 7.56, "electron_affinity": 1.96}, "bottom": {"ionisation_energy": 7.34, "electron_affinity": 1.73}, "gap": 5.61}, "HSE06": {"top": {"ionisation_energy": 7.51, "electron_affinity": 2.0}, "bottom": {"ionisation_energy": 7.32, "electron_affinity": 1.82}, "gap": 5.51}}}, "r²SCAN+rVV10_structure": {"about": "Coordinations are Hoppe's effective ones, with their weighted bond lengths. An anion's charge is Bader's, with its hydrogens'. A face's anions are those down to 1.2 Å under its outer layer of cations.", "space_group_within_0.05_A": "P1", "its_cut_leaves_two_like_faces": false, "the_crystal": {"coordination": 6.8, "bond_A": 2.148, "bader_charge_e": 2.68, "anions": ["4 O on 3 cations at 2.12 Å, -1.33 e", "4 O on 4 cations at 2.19 Å, -1.35 e"]}, "layers_of_cations_from_the_top": {"coordination": [5.7, 6.6, 6.8, 6.8, 6.9, 5.4], "bond_A": [2.11, 2.148, 2.15, 2.149, 2.158, 2.076], "bader_charge_e": [2.63, 2.68, 2.68, 2.68, 2.68, 2.65]}, "spacings_between_them_A": [2.509, 2.553, 2.526, 2.521, 2.406], "their_changes_from_the_crystal's_percent": [-1.3, 0.4, -0.6, -0.9, -5.4], "each_face's_anions_and_any_foreign_ones_inside": {"top": ["1 O on 2 cations at 2.01 Å, -1.24 e", "2 O on 3 cations at 2.18 Å, -1.35 e", "1 OH on 2 cations at 2.19 Å, -0.68 e"], "bottom": ["1 F on 2 cations at 2.25 Å, -0.79 e", "1 O on 2 cations at 2.02 Å, -1.29 e", "1 O on 3 cations at 2.17 Å, -1.26 e", "2 O on 4 cations at 2.20 Å, -1.36 e"]}, "cell_A": [[5.062, 0.0, 0.0], [0.0, 5.273, 0.0], [0.0, 0.0, 29.8]], "fractional_positions": {"H": "0.5687 0.4000 0.7648", "O": "0.4852 0.2829 0.7443; 0.5184 0.7731 0.7390; 0.9336 0.3681 0.6809; 0.0637 0.8642 0.6797; 0.4590 0.2331 0.6582; 0.5393 0.7376 0.6548; 0.9287 0.1272 0.5930; 0.0804 0.6282 0.5930; 0.4658 0.2653 0.5733; 0.5446 0.7651 0.5719; 0.0834 0.8723 0.5086; 0.9311 0.3709 0.5084; 0.4657 0.2343 0.4877; 0.5487 0.7351 0.4866; 0.0926 0.6200 0.4261; 0.9263 0.1224 0.4239; 0.4648 0.2600 0.4031; 0.5518 0.7611 0.4004; 0.0957 0.8835 0.3458; 0.9024 0.3996 0.3448; 0.4381 0.2464 0.3193; 0.5363 0.7407 0.3119; 0.8791 0.0998 0.2759; 0.0725 0.6291 0.2600", "Zr": "0.7073 0.0146 0.7002; 0.2954 0.5393 0.6985; 0.7494 0.4626 0.6162; 0.2686 0.9691 0.6142; 0.7370 0.0295 0.5296; 0.2774 0.5310 0.5295; 0.7422 0.4643 0.4449; 0.2729 0.9672 0.4446; 0.2732 0.5321 0.3617; 0.7324 0.0355 0.3587; 0.2373 0.9682 0.2796; 0.7481 0.4499 0.2793", "F": "0.4439 0.2196 0.2352"}}, "notes_on_the_results": {"doubts": ["The bare film leaves this phase, so the energy of the change from it includes that, and is only rough. "]}, "run_times": ["a crystal's r²SCAN+rVV10 relaxation in VASP, with steps from PET-MAD, 2 runs (12 atoms): 274 to 1,361 s each on 16 vCPUs (AMD EPYC).", "a search of the faces with the learned potential PET-MAD, 5 runs (36 to 38 atoms): 164 to 636 s each on 16 vCPUs (AMD EPYC, Intel Xeon).", "a film's r²SCAN+rVV10 relaxation in VASP, with steps from PET-MAD, 14 runs (36 to 38 atoms): 654 to 2,523 s each on 16 vCPUs (AMD EPYC, Intel Xeon).", "relaxations with the learned potential PET-MAD, 3 runs (36 to 38 atoms): 26 to 82 s each on 8 vCPUs (AMD EPYC).", "a film's single points in VASP, in r²SCAN+rVV10, r²SCAN, PBEsol and the LDA, with Bader's charges by critic2, 2 runs (36 to 38 atoms): 558 to 716 s each on 16 vCPUs (AMD EPYC).", "a film's one-shot HSE06 single point in VASP, after one in r²SCAN+rVV10, 2 runs (36 to 38 atoms): 310 to 393 s each on 16 vCPUs (AMD EPYC, Intel Xeon).", "a film's HSE06 single point in VASP, after one in r²SCAN+rVV10, 2 runs (36 to 38 atoms): 1,813 to 2,119 s each on 32 vCPUs (AMD EPYC).", "a crystal's single points in VASP, in r²SCAN+rVV10, r²SCAN, PBEsol and the LDA, with Bader's charges by critic2 (12 atoms): 222 s on 8 vCPUs (AMD EPYC).", "a crystal's one-shot HSE06 single point in VASP, after one in r²SCAN+rVV10, 3 runs (12 atoms): 152 to 197 s each on 8 vCPUs (AMD EPYC).", "a crystal's HSE06 single point in VASP, after one in r²SCAN+rVV10 (12 atoms): 718 s on 16 vCPUs (AMD EPYC).", "a crystal's single points in VASP, in r²SCAN+rVV10, r²SCAN, PBEsol and the LDA, with Bader's charges by critic2, 2 runs (12 atoms): 179 to 240 s each on 16 vCPUs (AMD EPYC).", "a crystal's HSE06 single point in VASP, after one in r²SCAN+rVV10, 2 runs (12 atoms): 1,148 to 1,197 s each on 32 vCPUs (AMD EPYC).", "a molecule's r²SCAN+rVV10 relaxation in VASP, and its single points in the other functionals (2 atoms): 496 s on 16 vCPUs (AMD EPYC)."]}